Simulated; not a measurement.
{"material": "amorphous Ta₀.₉B₀.₁O₂.₄ on Si", "family": "amorphous insulators on silicon, germanium and other cubic channels", "design": {"channel": "Si", "host": "Ta", "guest": "B", "share": 0.1, "nitrogen": 0}, "what": "one periodic stack of amorphous Ta₀.₉B₀.₁O₂.₄ and Si(001), with two interfaces", "formula": "Ta29B3O93Si88", "method": "A stack is periodic, with two abrupt interfaces on Si(001), and has no native oxide, interlayer, hydrogen or fixed charge. The insulator has just enough extra anions to take the electrons of the faces' cut bonds. The insulator was melted and quenched between the faces by the learned potential PET-MAD, with every mass set to 25 u, under restraints that keep the channel whole, its back bonds free of anions, the anions apart and the film unpolarised. Then r²SCAN relaxed it for up to about eight steps at one k-point, with the channel's inner planes held, and lined up the two sides by the potentials at their atoms. The insulator's edges are medians over 6 cells of the glass alone, which PET-MAD quenched and r²SCAN relaxed. They are from PBE0 with 1/ε∞ of exact exchange, in one snapshot of PET-MAD's zero-point and 300 K vibrations. The channel's edges are HSE06's at r²SCAN's lattice, with the valence edge raised as spin–orbit coupling raises r²SCAN's. The code is our DFT code, but for the channel's lattice and spin–orbit shift and the glass's ε∞, which are VASP's.", "check_against_measurements": {"summary": "This method failed its check, against internal photoemission from one group on 12 channels and photoemission from seven groups on silicon. Between channels, a change in the insulator's conduction edge over the channel's valence edge was 0.68 eV off (root mean square), where 0.5 was allowed and predicting no change gives 0.70. A change of insulator was 0.69 eV off for electrons, against 0.64, and 0.87 for holes, against 0.92. Without silica, both were about twice as far off as predicting no change. Against internal photoemission, the conduction edges of insulators other than silica lay 0.5 eV too low on silicon, on average, and 0.5 eV too high on germanium. Barriers for holes were 0.7 eV too high on average, and Al₂O₃'s and HfO₂'s on silicon 0.9 to 2.3 eV too high. Nine of the alloy channels weren't compared, SiGe among them. The channel's gap, which the barrier for electrons subtracts, is unchecked, as are the density, the permittivity and the bonds.", "properties": {}}, "caveats": ["The potential feels no long-range field, and it sets where the ions near the interface end up, and so the interface's dipole. Melting eight pairs again in r²SCAN moved their mean barriers by up to 0.7 eV, and the standard errors leave that out.", "A stack has a gap if r²SCAN gives it over 0.3 eV at its one k-point. The others are averaged in, and the mean is unsound if they are the majority.", "By our own rule, a cell is partly crystallised if its cations' strongest Bragg peak is over half a perfect crystal's. Glassy ones have 0.15 to 0.4 of it, and some lie between.", "The hybrid's gaps of these glasses can miss those of real films by about 2 eV either way. Silica's is 9.9 eV against a measured 8.9 (Afanas'ev and Stesmans, 2000)."], "against_photoemission": "This very pair wasn't compared. In the check's Ta₂O₅ on Si, the barrier for holes is 0.53 eV above one group's measured value. This design may miss by another amount.", "this_stack": {"electron_barrier_ev": 0.55, "hole_barrier_ev": 3.921, "r2scan_gap_at_one_k_point_ev": 0.964}, "mean_of_all_stacks": {"electron_barrier_ev": 0.536, "hole_barrier_ev": 3.937, "percent_with_a_gap": 80.0}, "partly_crystallised": false, "strongest_bragg_peak_of_the_cations": 0.302, "mean_atom_of_the_channel_faces": {"bonds_to_insulator_anions": 2.0, "bonds_to_insulator_cations": 0.0, "bonds_along_the_face": 0.0, "share_with_under_four_bonds": 0.0}, "largest_force_left_ev_angstrom": 0.108, "quench_ps": 13.8, "structure_from_learned_potential": {"lattice_angstrom": [[10.88, 0.0, 0.0], [0.0, 10.88, 0.0], [0.0, 0.0, 33.29]], "sites_fractional": [["Si", 0.9625, 0.9857, 0.4082], ["Si", 0.2558, 0.2783, 0.408], ["Si", 0.0294, 0.5155, 0.4094], ["Si", 0.2225, 0.7318, 0.407], ["Si", 0.5145, 0.0368, 0.4073], ["Si", 0.7333, 0.2243, 0.4051], ["Si", 0.4655, 0.477, 0.4068], ["Si", 0.7725, 0.7656, 0.4129], ["Si", 0.1246, 0.3808, 0.364], ["Si", 0.3685, 0.1344, 0.3674], ["Si", 0.115, 0.8784, 0.3693], ["Si", 0.3667, 0.6247, 0.3665], ["Si", 0.6222, 0.3763, 0.3695], ["Si", 0.8654, 0.1177, 0.3626], ["Si", 0.6217, 0.8742, 0.3724], ["Si", 0.8777, 0.6246, 0.371], ["Si", 0.998, 0.2484, 0.3265], ["Si", 0.2471, 0.9999, 0.3284], ["Si", 0.9976, 0.7492, 0.3274], ["Si", 0.2501, 0.501, 0.3243], ["Si", 0.4996, 0.2527, 0.3266], ["Si", 0.7406, 0.9906, 0.3256], ["Si", 0.5, 0.7507, 0.3287], ["Si", 0.7505, 0.5013, 0.329], ["Si", 0.125, 0.125, 0.286], ["Si", 0.375, 0.375, 0.286], ["Si", 0.125, 0.625, 0.286], ["Si", 0.375, 0.875, 0.286], ["Si", 0.625, 0.125, 0.286], ["Si", 0.875, 0.375, 0.286], ["Si", 0.625, 0.625, 0.286], ["Si", 0.875, 0.875, 0.286], ["Si", 0.0, 0.0, 0.2451], ["Si", 0.25, 0.25, 0.2451], ["Si", 0.0, 0.5, 0.2451], ["Si", 0.25, 0.75, 0.2451], ["Si", 0.5, 0.0, 0.2451], ["Si", 0.75, 0.25, 0.2451], ["Si", 0.5, 0.5, 0.2451], ["Si", 0.75, 0.75, 0.2451], ["Si", 0.125, 0.375, 0.2043], ["Si", 0.375, 0.125, 0.2043], ["Si", 0.125, 0.875, 0.2043], ["Si", 0.375, 0.625, 0.2043], ["Si", 0.625, 0.375, 0.2043], ["Si", 0.875, 0.125, 0.2043], ["Si", 0.625, 0.875, 0.2043], ["Si", 0.875, 0.625, 0.2043], ["Si", 0.0, 0.25, 0.1634], ["Si", 0.25, 0.0, 0.1634], ["Si", 0.0, 0.75, 0.1634], ["Si", 0.25, 0.5, 0.1634], ["Si", 0.5, 0.25, 0.1634], ["Si", 0.75, 0.0, 0.1634], ["Si", 0.5, 0.75, 0.1634], ["Si", 0.75, 0.5, 0.1634], ["Si", 0.125, 0.125, 0.1226], ["Si", 0.375, 0.375, 0.1226], ["Si", 0.125, 0.625, 0.1226], ["Si", 0.375, 0.875, 0.1226], ["Si", 0.625, 0.125, 0.1226], ["Si", 0.875, 0.375, 0.1226], ["Si", 0.625, 0.625, 0.1226], ["Si", 0.875, 0.875, 0.1226], ["Si", 0.9999, 0.0001, 0.0812], ["Si", 0.2522, 0.2481, 0.0802], ["Si", 0.0026, 0.4976, 0.0813], ["Si", 0.255, 0.7462, 0.0839], ["Si", 0.5024, 0.0006, 0.0812], ["Si", 0.7507, 0.2479, 0.0828], ["Si", 0.5024, 0.4984, 0.0812], ["Si", 0.7501, 0.751, 0.0799], ["Si", 0.1286, 0.373, 0.039], ["Si", 0.3822, 0.127, 0.0392], ["Si", 0.1333, 0.8723, 0.0447], ["Si", 0.3805, 0.6277, 0.0417], ["Si", 0.6263, 0.3692, 0.0416], ["Si", 0.8747, 0.1275, 0.0407], ["Si", 0.6266, 0.8789, 0.0384], ["Si", 0.8776, 0.6232, 0.0404], ["Si", 0.9791, 0.2697, 0.9992], ["Si", 0.275, 0.9748, 0.0034], ["Si", 0.034, 0.7268, 0.0047], ["Si", 0.2382, 0.5225, 0.0015], ["Si", 0.5219, 0.2363, 0.9958], ["Si", 0.7287, 0.0308, 0.9987], ["Si", 0.4803, 0.7715, 0.999], ["Si", 0.772, 0.4721, 0.0027], ["O", 0.2991, 0.0555, 0.8918], ["O", 0.9981, 0.4254, 0.4478], ["O", 0.4141, 0.1515, 0.6918], ["O", 0.5278, 0.7982, 0.5749], ["O", 0.5982, 0.5862, 0.5331], ["Ta", 0.9911, 0.251, 0.4614], ["O", 0.9632, 0.8951, 0.8028], ["O", 0.7741, 0.7346, 0.9335], ["O", 0.1172, 0.6136, 0.5811], ["O", 0.0515, 0.5967, 0.7418], ["Ta", 0.9006, 0.2286, 0.7105], ["Ta", 0.5085, 0.6194, 0.5821], ["O", 0.932, 0.7056, 0.6046], ["O", 0.0363, 0.972, 0.91], ["Ta", 0.6361, 0.6172, 0.9217], ["O", 0.3263, 0.8148, 0.855], ["O", 0.2901, 0.8083, 0.4416], ["B", 0.2362, 0.5846, 0.5923], ["Ta", 0.3733, 0.3949, 0.9165], ["O", 0.6288, 0.0534, 0.5866], ["O", 0.0653, 0.0955, 0.5582], ["O", 0.5342, 0.7139, 0.9583], ["O", 0.4599, 0.393, 0.7797], ["O", 0.8407, 0.4665, 0.7663], ["O", 0.3076, 0.0017, 0.5927], ["O", 0.6799, 0.6476, 0.6084], ["O", 0.8413, 0.7222, 0.7493], ["Ta", 0.7857, 0.515, 0.8291], ["O", 0.6623, 0.2443, 0.8221], ["O", 0.4117, 0.7122, 0.5011], ["O", 0.4409, 0.6845, 0.6396], ["O", 0.7442, 0.3217, 0.6994], ["O", 0.296, 0.561, 0.7657], ["O", 0.6454, 0.1366, 0.6583], ["O", 0.4279, 0.0121, 0.446], ["Ta", 0.4861, 0.9584, 0.5839], ["O", 0.3647, 0.3745, 0.4221], ["O", 0.0233, 0.2076, 0.9576], ["O", 0.5, 0.5146, 0.9075], ["O", 0.554, 0.1771, 0.75], ["O", 0.7278, 0.686, 0.452], ["O", 0.4494, 0.9114, 0.7251], ["Ta", 0.3912, 0.5187, 0.6639], ["O", 0.1312, 0.6218, 0.9909], ["O", 0.566, 0.839, 0.4698], ["Ta", 0.838, 0.2123, 0.8148], ["Ta", 0.4883, 0.7698, 0.8365], ["O", 0.8873, 0.6495, 0.8221], ["O", 0.6322, 0.5396, 0.8065], ["O", 0.4488, 0.979, 0.5291], ["O", 0.8444, 0.597, 0.6737], ["O", 0.1655, 0.9817, 0.8209], ["Ta", 0.9924, 0.7309, 0.7822], ["O", 0.8708, 0.8761, 0.4246], ["O", 0.0897, 0.8387, 0.7455], ["O", 0.2249, 0.9196, 0.5117], ["O", 0.4252, 0.6413, 0.7091], ["Ta", 0.4038, 0.0712, 0.7394], ["O", 0.4881, 0.4782, 0.6143], ["O", 0.744, 0.5303, 0.8825], ["O", 0.3353, 0.6149, 0.5693], ["O", 0.8121, 0.1962, 0.7585], ["Ta", 0.7723, 0.0763, 0.6216], ["O", 0.4081, 0.6023, 0.8265], ["O", 0.3845, 0.1254, 0.8014], ["O", 0.265, 0.4444, 0.6989], ["Ta", 0.5723, 0.6668, 0.4826], ["O", 0.6255, 0.1314, 0.9847], ["B", 0.0478, 0.7122, 0.5899], ["Ta", 0.792, 0.7241, 0.6383], ["O", 0.3017, 0.4843, 0.9597], ["O", 0.9909, 0.1222, 0.8011], ["O", 0.2061, 0.0361, 0.9664], ["O", 0.1655, 0.246, 0.4464], ["O", 0.4365, 0.3073, 0.863], ["O", 0.5178, 0.5452, 0.4469], ["O", 0.498, 0.9437, 0.8305], ["Ta", 0.7878, 0.573, 0.7283], ["O", 0.2319, 0.0604, 0.7453], ["O", 0.3746, 0.8727, 0.9873], ["O", 0.2458, 0.2716, 0.9222], ["O", 0.6206, 0.5529, 0.7298], ["O", 0.6654, 0.7732, 0.6808], ["O", 0.8825, 0.3639, 0.8354], ["Ta", 0.5844, 0.2475, 0.697], ["O", 0.9933, 0.0793, 0.4458], ["O", 0.8835, 0.1643, 0.6566], ["O", 0.0295, 0.3411, 0.719], ["O", 0.1267, 0.6241, 0.4232], ["Ta", 0.8815, 0.8635, 0.9285], ["O", 0.2504, 0.5289, 0.6287], ["Ta", 0.2382, 0.543, 0.8252], ["O", 0.8782, 0.8674, 0.8725], ["Ta", 0.3946, 0.8813, 0.4829], ["O", 0.0941, 0.8301, 0.584], ["O", 0.5241, 0.7407, 0.7802], ["O", 0.1246, 0.6696, 0.8183], ["Ta", 0.985, 0.0049, 0.8544], ["O", 0.8038, 0.9112, 0.6308], ["O", 0.4736, 0.2993, 0.9547], ["Ta", 0.4984, 0.7979, 0.682], ["Ta", 0.4942, 0.2634, 0.8139], ["O", 0.8247, 0.2608, 0.4424], ["O", 0.1591, 0.4083, 0.7963], ["O", 0.9992, 0.7935, 0.963], ["Ta", 0.1442, 0.1353, 0.9228], ["O", 0.4798, 0.9185, 0.6434], ["O", 0.2555, 0.4801, 0.8763], ["O", 0.4963, 0.3869, 0.6839], ["O", 0.8318, 0.0927, 0.8558], ["B", 0.957, 0.1581, 0.5504], ["Ta", 0.0764, 0.0017, 0.7643], ["Ta", 0.4825, 0.5742, 0.7679], ["O", 0.0691, 0.1568, 0.872], ["Ta", 0.1512, 0.461, 0.7411], ["O", 0.8772, 0.3746, 0.9879], ["Ta", 0.3254, 0.9887, 0.8439], ["Ta", 0.1742, 0.9631, 0.5612], ["O", 0.5991, 0.7345, 0.8755], ["O", 0.96, 0.2336, 0.5168], ["O", 0.6973, 0.5165, 0.9638], ["O", 0.9877, 0.0774, 0.7224], ["O", 0.6256, 0.1308, 0.4209], ["O", 0.7935, 0.9857, 0.9568], ["O", 0.8591, 0.1404, 0.5747]]}, "structure_after_r2scan": {"lattice_angstrom": [[10.88, 0.0, 0.0], [0.0, 10.88, 0.0], [0.0, 0.0, 33.29]], "sites_fractional": [["Si", 0.9666, 0.9876, 0.4072], ["Si", 0.2567, 0.2785, 0.4067], ["Si", 0.0276, 0.514, 0.4068], ["Si", 0.2207, 0.7274, 0.4096], ["Si", 0.5161, 0.0347, 0.4064], ["Si", 0.7326, 0.2203, 0.4049], ["Si", 0.4694, 0.4706, 0.4076], ["Si", 0.7792, 0.77, 0.4115], ["Si", 0.1268, 0.3809, 0.3628], ["Si", 0.369, 0.1328, 0.3675], ["Si", 0.1207, 0.8782, 0.3708], ["Si", 0.3708, 0.6254, 0.3698], ["Si", 0.6242, 0.3738, 0.3695], ["Si", 0.8661, 0.1172, 0.3622], ["Si", 0.623, 0.8733, 0.3728], ["Si", 0.877, 0.6243, 0.3702], ["Si", 0.9982, 0.2485, 0.3261], ["Si", 0.2481, 0.9992, 0.3281], ["Si", 0.0, 0.7508, 0.3278], ["Si", 0.2542, 0.5045, 0.3248], ["Si", 0.4994, 0.2521, 0.3265], ["Si", 0.7406, 0.9899, 0.3253], ["Si", 0.5002, 0.75, 0.3291], ["Si", 0.7497, 0.5009, 0.3284], ["Si", 0.125, 0.125, 0.286], ["Si", 0.375, 0.375, 0.286], ["Si", 0.125, 0.625, 0.286], ["Si", 0.375, 0.875, 0.286], ["Si", 0.625, 0.125, 0.286], ["Si", 0.875, 0.375, 0.286], ["Si", 0.625, 0.625, 0.286], ["Si", 0.875, 0.875, 0.286], ["Si", 0.0, 0.0, 0.2451], ["Si", 0.25, 0.25, 0.2451], ["Si", 0.0, 0.5, 0.2451], ["Si", 0.25, 0.75, 0.2451], ["Si", 0.5, 0.0, 0.2451], ["Si", 0.75, 0.25, 0.2451], ["Si", 0.5, 0.5, 0.2451], ["Si", 0.75, 0.75, 0.2451], ["Si", 0.125, 0.375, 0.2043], ["Si", 0.375, 0.125, 0.2043], ["Si", 0.125, 0.875, 0.2043], ["Si", 0.375, 0.625, 0.2043], ["Si", 0.625, 0.375, 0.2043], ["Si", 0.875, 0.125, 0.2043], ["Si", 0.625, 0.875, 0.2043], ["Si", 0.875, 0.625, 0.2043], ["Si", 0.0, 0.25, 0.1634], ["Si", 0.25, 0.0, 0.1634], ["Si", 0.0, 0.75, 0.1634], ["Si", 0.25, 0.5, 0.1634], ["Si", 0.5, 0.25, 0.1634], ["Si", 0.75, 0.0, 0.1634], ["Si", 0.5, 0.75, 0.1634], ["Si", 0.75, 0.5, 0.1634], ["Si", 0.125, 0.125, 0.1226], ["Si", 0.375, 0.375, 0.1226], ["Si", 0.125, 0.625, 0.1226], ["Si", 0.375, 0.875, 0.1226], ["Si", 0.625, 0.125, 0.1226], ["Si", 0.875, 0.375, 0.1226], ["Si", 0.625, 0.625, 0.1226], ["Si", 0.875, 0.875, 0.1226], ["Si", 0.0008, 0.9987, 0.0814], ["Si", 0.2519, 0.2483, 0.0803], ["Si", 0.0028, 0.4976, 0.081], ["Si", 0.2534, 0.7472, 0.0834], ["Si", 0.5008, 0.0008, 0.0815], ["Si", 0.7493, 0.2496, 0.0828], ["Si", 0.5019, 0.4986, 0.0813], ["Si", 0.7514, 0.7495, 0.0802], ["Si", 0.1293, 0.3728, 0.0384], ["Si", 0.3786, 0.1251, 0.0389], ["Si", 0.1312, 0.872, 0.0431], ["Si", 0.3785, 0.6262, 0.0415], ["Si", 0.6242, 0.3706, 0.0407], ["Si", 0.8751, 0.1272, 0.0418], ["Si", 0.6248, 0.8763, 0.0396], ["Si", 0.8777, 0.6229, 0.0395], ["Si", 0.9783, 0.2681, 0.0004], ["Si", 0.274, 0.9733, 0.0021], ["Si", 0.0343, 0.7246, 0.0033], ["Si", 0.2383, 0.522, 0.0004], ["Si", 0.5203, 0.2327, 0.9969], ["Si", 0.7257, 0.0306, 0.0024], ["Si", 0.4786, 0.7706, 0.0002], ["Si", 0.7731, 0.4707, 0.0023], ["O", 0.2921, 0.0702, 0.8895], ["O", 0.9937, 0.425, 0.4451], ["O", 0.4326, 0.1899, 0.6863], ["O", 0.5731, 0.8328, 0.5761], ["O", 0.6183, 0.5896, 0.5331], ["Ta", 0.9921, 0.253, 0.4598], ["O", 0.0044, 0.8996, 0.8127], ["O", 0.7733, 0.7332, 0.932], ["O", 0.1146, 0.6449, 0.581], ["O", 0.0674, 0.6225, 0.7415], ["Ta", 0.9183, 0.256, 0.7069], ["Ta", 0.5115, 0.6629, 0.5736], ["O", 0.9253, 0.7356, 0.598], ["O", 0.0254, 0.9697, 0.9075], ["Ta", 0.634, 0.6175, 0.9221], ["O", 0.3351, 0.8488, 0.8477], ["O", 0.2746, 0.7871, 0.4508], ["B", 0.2365, 0.6367, 0.5933], ["Ta", 0.3765, 0.3891, 0.9165], ["O", 0.6414, 0.0935, 0.5817], ["O", 0.0871, 0.116, 0.5553], ["O", 0.5348, 0.707, 0.9602], ["O", 0.4561, 0.432, 0.7869], ["O", 0.8491, 0.4942, 0.7616], ["O", 0.3288, 0.0264, 0.5889], ["O", 0.6805, 0.6584, 0.6082], ["O", 0.8559, 0.7498, 0.7522], ["Ta", 0.7917, 0.5285, 0.8265], ["O", 0.6857, 0.3172, 0.8174], ["O", 0.4619, 0.7324, 0.5156], ["O", 0.4617, 0.7199, 0.6359], ["O", 0.7616, 0.3496, 0.6956], ["O", 0.3096, 0.5937, 0.7613], ["O", 0.659, 0.169, 0.6546], ["O", 0.4313, 0.0017, 0.4458], ["Ta", 0.5074, 0.9876, 0.5799], ["O", 0.3659, 0.3715, 0.4227], ["O", 0.024, 0.2039, 0.9588], ["O", 0.5042, 0.5071, 0.9073], ["O", 0.5625, 0.2297, 0.7459], ["O", 0.7414, 0.6974, 0.454], ["O", 0.467, 0.9514, 0.7221], ["Ta", 0.4059, 0.5575, 0.6573], ["O", 0.1317, 0.6205, 0.9883], ["O", 0.5221, 0.7874, 0.4498], ["Ta", 0.8531, 0.2421, 0.8114], ["Ta", 0.4998, 0.7985, 0.8364], ["O", 0.899, 0.662, 0.8226], ["O", 0.6459, 0.5818, 0.8022], ["O", 0.4676, 0.9791, 0.5249], ["O", 0.8557, 0.6306, 0.6727], ["O", 0.2096, 0.0272, 0.8093], ["Ta", 0.0107, 0.7422, 0.7846], ["O", 0.8763, 0.8784, 0.4248], ["O", 0.0911, 0.8646, 0.7464], ["O", 0.237, 0.9202, 0.514], ["O", 0.4384, 0.6783, 0.7055], ["Ta", 0.4139, 0.1099, 0.7341], ["O", 0.4718, 0.5178, 0.6045], ["O", 0.7426, 0.5404, 0.8787], ["O", 0.3288, 0.682, 0.5707], ["O", 0.8285, 0.2274, 0.7555], ["Ta", 0.7827, 0.1006, 0.6189], ["O", 0.4165, 0.6339, 0.8249], ["O", 0.4165, 0.1462, 0.7958], ["O", 0.2885, 0.471, 0.6946], ["Ta", 0.5902, 0.6544, 0.4795], ["O", 0.6247, 0.1291, 0.9854], ["B", 0.0462, 0.7444, 0.5891], ["Ta", 0.7923, 0.7455, 0.6346], ["O", 0.3042, 0.483, 0.9582], ["O", 0.9887, 0.1243, 0.8005], ["O", 0.2079, 0.0335, 0.9635], ["O", 0.1662, 0.2467, 0.4449], ["O", 0.4538, 0.2956, 0.8621], ["O", 0.5276, 0.5233, 0.4505], ["O", 0.524, 0.972, 0.8376], ["Ta", 0.7952, 0.6092, 0.727], ["O", 0.2433, 0.0937, 0.7367], ["O", 0.3751, 0.8718, 0.9863], ["O", 0.2371, 0.2767, 0.9205], ["O", 0.6268, 0.5783, 0.7277], ["O", 0.6771, 0.7992, 0.6809], ["O", 0.9128, 0.3895, 0.8306], ["Ta", 0.5982, 0.2862, 0.6914], ["O", 0.9964, 0.0805, 0.4451], ["O", 0.8964, 0.1827, 0.6552], ["O", 0.0459, 0.3718, 0.7127], ["O", 0.1219, 0.6208, 0.4231], ["Ta", 0.8749, 0.867, 0.9294], ["O", 0.2526, 0.5843, 0.6301], ["Ta", 0.2616, 0.5462, 0.8208], ["O", 0.8378, 0.8991, 0.8739], ["Ta", 0.3964, 0.8729, 0.4819], ["O", 0.1008, 0.8602, 0.5899], ["O", 0.5279, 0.7767, 0.7783], ["O", 0.1392, 0.6666, 0.8186], ["Ta", 0.9562, 0.0174, 0.8552], ["O", 0.8019, 0.935, 0.6285], ["O", 0.4699, 0.2905, 0.9544], ["Ta", 0.5118, 0.8324, 0.6795], ["Ta", 0.5146, 0.2925, 0.8112], ["O", 0.8235, 0.2572, 0.4423], ["O", 0.188, 0.4167, 0.7867], ["O", 0.9963, 0.7939, 0.962], ["Ta", 0.1403, 0.136, 0.9219], ["O", 0.4978, 0.9513, 0.6399], ["O", 0.2768, 0.472, 0.8701], ["O", 0.5201, 0.4269, 0.6743], ["O", 0.8126, 0.1224, 0.8501], ["B", 0.9761, 0.1742, 0.5488], ["Ta", 0.0971, 0.0269, 0.7639], ["Ta", 0.4922, 0.612, 0.7653], ["O", 0.0511, 0.1613, 0.8726], ["Ta", 0.1699, 0.4869, 0.7348], ["O", 0.877, 0.3718, 0.9875], ["Ta", 0.349, 0.0234, 0.8416], ["Ta", 0.1893, 0.9798, 0.5619], ["O", 0.5869, 0.7415, 0.8789], ["O", 0.9693, 0.2488, 0.5158], ["O", 0.7031, 0.5142, 0.9619], ["O", 0.0068, 0.111, 0.7226], ["O", 0.625, 0.1282, 0.4221], ["O", 0.7937, 0.9806, 0.9613], ["O", 0.8818, 0.1544, 0.5743]]}, "definitions": "The barrier for holes is the channel's valence edge less the insulator's, and that for electrons is the insulator's conduction edge less the channel's. By our own rule, the glass's valence edge passes over one filled level for every 20 anions, which in oxides usually puts it 0.2 to 0.7 eV under the highest, and with nitrogen can put it further. Its conduction edge passes over up to as many empty levels that are spread over fewer than ten atoms.", "run_times": ["r²SCAN and HSE06 on the channel's crystal in our DFT code (8 atoms): 26 s on 16 vCPUs (Intel Xeon).", "melt, quench and vibrations of the glass with PET-MAD, 6 runs (102 atoms): 1,317 to 2,329 s each on 4 vCPUs (AMD EPYC, Intel Xeon).", "r²SCAN relaxation of the glass in our DFT code, 6 runs (102 atoms): 221 to 754 s each on 16 vCPUs (AMD EPYC, Intel Xeon).", "levels of the glass in our DFT code, once with HSE06 and twice with dielectric-dependent PBE0, 6 runs (102 atoms): 272 to 365 s each on 16 vCPUs (AMD EPYC, Intel Xeon).", "melt and quench of the insulator on the channel with PET-MAD, 10 runs (213 atoms): 473 to 894 s each on 16 vCPUs (Intel Xeon).", "r²SCAN relaxation of the stack in our DFT code, 10 runs (213 atoms): 121 to 299 s each on 16 vCPUs (AMD EPYC, Intel Xeon)."]}